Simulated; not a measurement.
{"formula": "MgCd4S5", "space_group": "R3m", "property": "surface energy and band edges", "of": {"face": "(0 1 -1 2)", "terminations": ["half a plane of Cd, with S at 0.34 Å, Cd at 0.70 Å, S at 1.07 Å and Mg at 1.42 Å beneath it as cut", "half a plane of Cd, with S at 0.36 Å, Cd at 0.70 Å, S at 1.05 Å, Cd at 1.40 Å, S at 1.75 Å and Mg at 2.11 Å beneath it as cut"]}, "method": {"name": "r²SCAN+rVV10 on a slab", "program": "dft"}, "notes": ["The cut leaves half of one plane on each side, and a face that ends in a whole plane can have very different values.", "The cut breaks 8.6 Cd–S (2.53 Å) and 1.4 Mg–S (2.48 Å) bonds per nm², for the two new faces together.", "The slab's two sides differ, so its energy and stress are their means, and any pair of numbers is in the order of the terminations.", "The slab is bare and stoichiometric. A learned potential (PET-OMat) chose its cut.", "The remaining notes are on the crystal's structure and ground state.", "The gap in r²SCAN+rVV10 is typically 20 to 30% too narrow, by our tests."], "caution": "Some of these results are doubtful; see the notes after them.", "structure": {"cell": {"a": 4.108, "c": 50.325}, "sites": [["Mg", "3a", 0, 0, 0], ["Cd", "3a", 0, 0, 0.2], ["Cd", "3a", 0, 0, 0.398], ["Cd", "3a", 0, 0, 0.6008], ["Cd", "3a", 0, 0, 0.7991], ["S", "3a", 0, 0, 0.1497], ["S", "3a", 0, 0, 0.3476], ["S", "3a", 0, 0, 0.5506], ["S", "3a", 0, 0, 0.7488], ["S", "3a", 0, 0, 0.9515]], "relaxed_in": "r²SCAN+rVV10", "starting_structure": "a calculated one from the Alexandria database", "slab": {"atoms": 100, "thickness_A": 17.6, "surface_cell": {"a": 8.22, "b": 16.94, "gamma": 90.0}}}, "values": {"mean_surface_energy_J_per_m2": null, "ionisation_energy_eV": null, "electron_affinity_eV": null}, "ground_state": {"method": "r²SCAN+rVV10", "program": "dft", "energy_above_hull_meV_per_atom": 16, "magnetic_order": "none"}, "notes_on_the_results": {"notes": ["As cut, the slab has an electric field inside, from a polar cut or from charge that passes between its sides, and it wasn't relaxed. Another termination of this face needn't have one. Such a field tilts a slab's levels, and makes its energy depend on its thickness. So its figures are unreliable, and none is given as a value."], "on_the_method": {"known_error": "None applies, since it gives no value."}}, "run_times": {"this_property": ["The learned potential PET-OMat, first guess at the structure, which DFT may not use (10 atoms): 10 s on 4 vCPUs (AMD EPYC).", "The learned potential PET-OMat, screening and relaxations of candidate slabs, 4 runs (at most 128 atoms): from 37 s (1 face) to 3.7 min (14 faces) on 16 vCPUs (Intel Xeon), summing to 7.0 min.", "r²SCAN+rVV10 relaxation in a fixed cell, 4 runs (cell with vacuum): from 33 s (50 atoms, 3 k-points, 4 steps) to 88 s (80 atoms, 4 k-points, 4 steps) on 16 vCPUs (AMD EPYC), summing to 4.0 min.", "r²SCAN+rVV10 single point, 19 runs: from 15 s (20 atoms, 42 k-points) to 13 min (100 atoms, 28 k-points, cell with vacuum) on 16 vCPUs, summing to 46 min.", "r²SCAN+rVV10 single point, 4 runs (10 atoms): from 16 s to 27 s (both of those: 72 k-points) on 4 vCPUs (AMD EPYC), summing to 85 s.", "r²SCAN+rVV10 single point with band energies, 2 runs (80 atoms, cell with vacuum): 4.0 min (6 k-points, bands at 17 k-points) and 4.6 min (5 k-points, bands at 15 k-points) on 16 vCPUs.", "r²SCAN+rVV10 single point with band energies, 2 runs (10 atoms, bands at 1 k-point): 8 s (25 k-points) and 11 s (49 k-points) on 4 vCPUs (AMD EPYC).", "HSE06 single point (10 atoms, 49 k-points): 24 s on 16 vCPUs (AMD EPYC).", "HSE06 single point, 2 runs (50 atoms, cell with vacuum): 13 min (2 k-points) and 31 min (3 k-points) on 16 vCPUs (AMD EPYC).", "Together these used 30 vCPU-hours.", "These runs were for 6 cuts of its faces together."]}}